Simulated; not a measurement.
{"formula": "Al2GeO5", "space_group": "Cmcm", "property": "Seebeck coefficient against doping and temperature", "of": {"carriers": "electrons"}, "method": {"name": "Boltzmann equation at a constant relaxation time, on HSE06's bands with spin–orbit coupling", "program": "The DFT code and BoltzTraP2 26.3.1", "known_error": "In our only tests with gaps over 1 eV in r²SCAN, on three oxides and TiCoSb, whose gaps reach 2.2 eV, it fell short of all 14 measured coefficients, typically by a third. Our tests had bands that were fitted to HSE06's levels at fewer k-points. Our checks add no k-points between the lines that a note describes, so a value can occasionally be off by several times what they show, above all where many bands cross near an edge, as in a supercell."}, "notes": ["Each mass is that of one parabolic band with as many electrons and the same conductivity or Seebeck coefficient.", "The values without an axis are for grains of all orientations side by side.", "While one sign of carrier conducts, the coefficient depends on how the relaxation time changes with energy, and not on its length. The second set of values has scattering in proportion to the density of states, which in doped crystals missed measurements by more, nearly always falling short, and sometimes had the wrong sign.", "The highest power factor is sought among the dopings of 10¹⁷ to 10²¹ per cm³ that give the coefficient the carriers' own sign, and leave the Fermi level within 0.5 eV of the gap.", "Doping only moves the Fermi level in the static crystal's bands, which is crude at 10²¹ per cm³. Phonon drag and polarons are left out, and whether the crystal can be so doped or so heated isn't calculated.", "The remaining notes are on the crystal's structure and ground state.", "The gap in r²SCAN is typically 20 to 30% too narrow, by our tests."], "caution": "Some of these results are doubtful; see the notes after them.", "structure": {"cell": {"a": 3.58, "b": 9.339, "c": 9.429}, "sites": [["Al", "8f", 0, 0.1371, 0.0617], ["Ge", "4c", 0, 0.8165, 0.25], ["O", "4c", 0, 0.2464, 0.25], ["O", "8f", 0, 0.0497, 0.6145], ["O", "8f", 0, 0.3121, 0.5782]], "relaxed_in": "r²SCAN", "starting_structure": "a calculated one from the Alexandria database"}, "values": {"net_doping_per_cm3": [1e+18, 1e+19, 1e+20, 1e+21], "seebeck_coefficient_microvolt_per_K": {"300 K": [-390, -200, -62, null], "600 K": [-481, -286, -116, null], "900 K": [-536, -339, -158, null]}, "seebeck_coefficient_with_scattering_by_density_of_states_microvolt_per_K": {"300 K": [-344, -159, -37, null], "600 K": [-431, -237, -75, null], "900 K": [-481, -285, -107, null]}, "seebeck_coefficient_by_axis_microvolt_per_K": {"a": {"300 K": [-391, -202, -64, null], "600 K": [-483, -288, -119, null], "900 K": [-541, -345, -166, null]}, "b": {"300 K": [-389, -200, -61, null], "600 K": [-479, -284, -113, null], "900 K": [-530, -334, -151, null]}, "c": {"300 K": [-389, -200, -62, null], "600 K": [-479, -284, -114, null], "900 K": [-534, -337, -156, null]}}, "conductivity_over_relaxation_time_1e18_per_ohm_m_s": {"300 K": [0.062, 0.61, 5.7, null], "600 K": [0.059, 0.59, 5.5, null], "900 K": [0.056, 0.56, 5.3, null]}, "conductivity_over_relaxation_time_by_axis_1e18_per_ohm_m_s": {"a": {"300 K": [0.067, 0.67, 6.4, null], "600 K": [0.065, 0.65, 6.2, null], "900 K": [0.063, 0.63, 6.1, null]}, "b": {"300 K": [0.053, 0.53, 4.8, null], "600 K": [0.05, 0.5, 4.6, null], "900 K": [0.047, 0.47, 4.4, null]}, "c": {"300 K": [0.065, 0.64, 5.9, null], "600 K": [0.062, 0.61, 5.7, null], "900 K": [0.058, 0.58, 5.4, null]}}, "fermi_level_above_the_conduction_band_bottom_eV": {"300 K": [-0.05, 0.02, 0.16, null], "600 K": [-0.16, -0.03, 0.15, null], "900 K": [-0.29, -0.11, 0.12, null]}, "conductivity_mass_in_electron_masses": {"300 K": [0.46, 0.46, 0.49, null], "600 K": [0.48, 0.48, 0.51, null], "900 K": [0.5, 0.51, 0.53, null]}, "seebeck_mass_in_electron_masses": {"300 K": [0.45, 0.45, 0.46, null], "600 K": [0.45, 0.45, 0.46, null], "900 K": [0.46, 0.46, 0.47, null]}, "highest_power_factor_over_relaxation_time_1e10_W_per_m_K2_s": {"300 K": 2.7, "600 K": 7.5, "900 K": 13}, "doping_at_that_power_factor_per_cm3": {"300 K": 3e+19, "600 K": 7e+19, "900 K": 1e+20}, "seebeck_coefficient_at_that_power_factor_microvolt_per_K": {"300 K": -135, "600 K": -135, "900 K": -133}, "gap_of_these_bands_eV": 6.02}, "ground_state": {"method": "r²SCAN", "program": "dft", "energy_above_hull_meV_per_atom": 58, "magnetic_order": "none"}, "notes_on_the_results": {"notes": ["HSE06's levels were calculated at every k-point. A rough fit to them, from r²SCAN's bands, served only to choose the first of those k-points.", "The bands have a gap of 6.02 eV, against a gap of 4.88 eV in r²SCAN with spin–orbit coupling.", "Within 0.3 eV of their bottom, the conduction bands have minima at Γ (one valley).", "The sums count the calculated bands' states within 1.2 eV of the band edges, with BoltzTraP2's limit on the Fermi function's argument (fd._FD_XMAX) set to 60. For the second set, our script finds the mean squared velocity at each energy in bins of 0.005 meV, on up to eight randomly shifted k-meshes.", "BoltzTraP2 interpolated the bands from 741 k-points that symmetry leaves distinct, and misses further points near the edges by about 1 meV. The crystal's lattice planes lie up to 9.4 Å apart, so each k-point near a band edge was put on a line of 12 across the zone, at right angles to those planes. As a check, the sums were repeated with lines of half as many, and with a Fourier series that is smoother from one line to the next, each time with other random shifts. That changes the given tables of Seebeck coefficients and conductivities by 3% or less, with a coefficient's size taken as at least 86 μV/K and at most 500.", "A null Seebeck coefficient at one doping is where the Fermi level would lie over 0.5 eV beyond the gap, which wasn't calculated.", "The remaining notes are on the crystal's structure and ground state.", "The crystal lies 58 meV per atom above another structure of this formula, one built by analogy with a form of Al₂SiO₅, in space group P-1."]}, "run_times": {"this_property": ["r²SCAN+SOC single point with band energies, 5 runs (16 atoms, 80 k-points): from 10 s (bands at 11 k-points) to 30 s (bands at 127 k-points) on 16 vCPUs (AMD EPYC), summing to 82 s.", "Gaussian-process model of a hybrid's correction to the bands, 4 runs: 2 to 3 s each on 4 vCPUs (Intel Xeon), summing to 9 s.", "HSE06+SOC single point with band energies, 3 runs (16 atoms, 24 k-points, light settings): from 48 s (bands at 17 k-points) to 70 s (bands at 21 k-points) on 16 vCPUs (AMD EPYC), summing to 3.0 min.", "HSE06+SOC single point with band energies, 6 runs (16 atoms, 24 k-points, light settings): from 85 s (bands at 17 k-points) to 14 min (bands at 173 k-points) on 16 vCPUs (Intel Xeon), summing to 59 min.", "BoltzTraP2, band interpolation and Boltzmann transport, 3 runs (16 atoms, 13 bands): from 46 s (427 irreducible k-points) to 61 s (741 irreducible k-points) on 4 vCPUs, summing to 2.7 min.", "BoltzTraP2, band interpolation and search for valleys (16 atoms, 13 bands, 216 irreducible k-points): 4 s on 4 vCPUs (AMD EPYC).", "Together these used 17 vCPU-hours."]}}